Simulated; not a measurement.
{"formula": "Cd2TeSe", "space_group": "P-4m2", "property": "piezoelectric response", "method": {"name": "r²SCAN+rVV10, from the Berry phases and stresses of strained cells, the Born charges and the vibrations at Γ, at 0 K, with the response to a field in r²SCAN", "program": "dft", "known_error": "In our tests of r²SCAN on three crystals like wurtzite, d₃₃ was 2 to 20% from the measured one, and a soft crystal's coefficients, or those whose electrons' and atoms' parts largely cancel, can be much further off."}, "notes": ["The coefficients are the independent ones of one domain, in Voigt's notation, with x along a and y in the plane of a and b. e is for a held strain, and d for a free crystal.", "The values leave out spin–orbit coupling.", "The remaining notes are on the crystal's structure and ground state.", "Without spin–orbit coupling, a narrow gap in r²SCAN+rVV10 of a compound of Sb, Te, Hg or Tl can be too wide as well as too narrow.", "With spin–orbit coupling a gap in r²SCAN+rVV10 is usually too narrow, so it needn't be nearer the real one than the gap without."], "caution": "Some of these results are doubtful; see the notes after them.", "structure": {"cell": {"a": 4.47, "c": 6.284}, "sites": [["Cd", "2g", 0, 0.5, 0.2679], ["Te", "1a", 0, 0, 0], ["Se", "1c", 0.5, 0.5, 0.5]], "relaxed_in": "r²SCAN+rVV10", "starting_structure": "a calculated one from the Materials Project"}, "values": {"largest_longitudinal_e_C_per_m2": 0.16, "largest_longitudinal_d_pC_per_N": 4.1, "largest_shear_d_pC_per_N": 7.4, "size_of_hydrostatic_d_pC_per_N": 0.0, "largest_longitudinal_g_mV_m_per_N": 44.7, "largest_thickness_coupling_k2_percent": 0.4, "largest_shear_thickness_coupling_k2_percent": 1.1, "largest_clamped_film_e31f_C_per_m2": 0.16, "largest_harvesting_figure_GPa": 0.3, "e_C_per_m2": {"e15": 0.14, "e31": 0.14}, "d_pC_per_N": {"d15": 7.4, "d31": 3.4}, "elastic_constants_GPa": {"C11": 71.8, "C12": 30.5, "C13": 42.6, "C33": 57.4, "C44": 19.4, "C66": 8.1}}, "ground_state": {"method": "r²SCAN+rVV10", "program": "dft", "energy_above_hull_meV_per_atom": 15, "magnetic_order": "none"}, "notes_on_the_results": {"notes": ["The longitudinal e is largest in size along (x, y, z) = (0.82, 0.00, 0.58), at +0.16 C/m². Of that, −0.73 comes from the electrons with the atoms held, and +0.89 from the atoms' shifts, to which the vibration at 148 cm⁻¹ (50% Cd and 46% Te, by kinetic energy) gives +0.46.", "A plate's most nearly longitudinal thickness vibration has a coupling k² of up to 0.4%, with the plate's normal along (x, y, z) = (0.81, 0.00, 0.58). Along it, the static permittivity with the cell held is 10.4, and the stiffness against stretching is 74 GPa. A shear thickness vibration's k² is up to 1.1%, with the normal along a. Its motion is along (x, y, z) = (0.00, 0.00, 1.00), with an e of 0.14 C/m² in size and a stiffness at zero field of 19.4 GPa. The static permittivity along that normal is 10.4.", "In a film that its substrate holds in the plane, the transverse coefficient e₃₁,f, which is the charge on its faces for a stretch in the plane, is up to 0.16 C/m² in size, with the film's normal along (x, y, z) = (0.81, 0.00, 0.58). With that normal, e₃₁,f is −0.16 C/m² for any stretch in the plane. Of the −0.16, +0.70 comes from the electrons with the atoms held, and −0.86 from the atoms' shifts, to which the vibration at 148 cm⁻¹ (50% Cd and 46% Te, by kinetic energy) gives −0.61. The harvesting figure e₃₁,f²/ε is up to 0.3 GPa, with the normal along (x, y, z) = (0.81, 0.00, 0.58), where the film's relative permittivity is 10.4.", "In size, the largest longitudinal d is 4.1 pC/N, along (x, y, z) = (0.82, 0.00, 0.58). The largest voltage coefficient g of a plate with electrodes on its faces, which is d over the free crystal's permittivity, both along its normal, is 44.7 mV m/N, along (x, y, z) = (0.82, 0.00, 0.58). The largest shear coefficient of any cut is 7.4 pC/N in size, with the field along a, and the shear in a plane that contains the field. The crystal isn't polar, so an equal pressure on all sides gives no polarisation.", "The electrons' and the atoms' parts largely cancel, so e and the figures that follow from it are rough."]}, "run_times": {"this_property": ["r²SCAN+rVV10 finite-difference Γ-point phonons with their ground state (4 atoms, 245 k-points): 49 s on 4 vCPUs (AMD EPYC 9R45).", "r²SCAN DFPT permittivity and Born charges with their ground state (4 atoms, 245 k-points, 1,296-point k-mesh for the density and further k-points of its own for the field's response): 49 s on 4 vCPUs (Intel Xeon 6975P-C).", "r²SCAN+rVV10 single point with Berry-phase polarisation, 5 runs (4 atoms, 800 k-points): 37 to 88 s each on 4 vCPUs, summing to 4.9 min.", "Together these used 26 vCPU-minutes."]}}